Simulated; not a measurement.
{"formula": "Sc12Co6Zn", "space_group": "Im-3", "property": "magnetic ordering temperature, exchange couplings and magnons", "method": {"name": "r²SCAN linear response, with a classical Monte Carlo", "program": "The DFT code and UppASD 6.0.2"}, "notes": ["The spins are turned slightly, with all the electrons free to relax, and the energy is mapped on E = −Σ J e·e over pairs of unit vectors, so a positive J favours parallel spins.", "The Curie–Weiss temperature is much rougher than an ordering temperature, and can have the wrong sign where couplings compete.", "A coupling's neighbours are the number of such pairs that an atom of its first site has, on average.", "The remaining notes are on the crystal's structure and ground state.", "r²SCAN puts the magnetic metals Cr, Fe and Co too low in energy beside many of their compounds, so one that has been made can seem unstable, most of all where that element is among its competing phases.", "r²SCAN can give a metal moments that are too large, or that the real one lacks, and can choose the wrong order."], "caution": "Some of these results are doubtful; see the notes after them.", "values": {"curie_temperature_K": 208, "mean_field_temperature_K": 301, "curie_weiss_temperature_K": 301, "model_keeps_the_order": true, "magnon_bandwidth_meV": 313, "mean_spins_by_hirshfeld_partitioning_μB": {"Co": 0.72}, "chief_couplings": [{"pair": "Co–Co", "distance_Å": 2.15, "neighbours": 1, "J_meV": 30.2}, {"pair": "Co–Co", "distance_Å": 3.56, "neighbours": 4, "J_meV": 5.1}, {"pair": "Co–Co", "distance_Å": 5.64, "neighbours": 4, "J_meV": 3.6}, {"pair": "Co–Co", "distance_Å": 5.71, "neighbours": 8, "J_meV": 1.3}, {"pair": "Co–Co", "distance_Å": 6.73, "neighbours": 4, "J_meV": -1.0}, {"pair": "Co–Co", "distance_Å": 8.94, "neighbours": 6, "J_meV": {"from": 0.7, "to": 1.1}}]}, "structure": {"cell": {"a": 8.937}, "sites": [["Sc", "24g", 0, 0.1935, 0.2942], ["Co", "12e", 0.1201, 0, 0.5], ["Zn", "2a", 0, 0, 0]], "relaxed_in": "r²SCAN", "starting_structure": "a calculated one from the Alexandria database"}, "ground_state": {"method": "r²SCAN", "program": "dft", "energy_above_hull_meV_per_atom": 77, "magnetic_order": "ferrimagnetic"}, "notes_on_the_results": {"notes": ["In this calculation it is a metal. The moment on Sc (0.29 μB) counts as induced, and not as a spin. Induced moments are by Hirshfeld's partitioning. The spins of Co are given the atoms' own moments, by Hirshfeld's partitioning, since the DFT code's figure for the moment that turns with each is much smaller, or of the other sign. The magnons depend on that choice, and are rough.", "All of one atom's couplings add up to: Co +77.9 meV. The model fades them out between 12 and 24 Å, and each sum is of the faded ones, though the chief couplings are given whole.", "In the model this order is stable against every small turn, so no spiral, canting or other order lies lower.", "Moments this small change their size as they turn, which the model leaves out, so the temperatures may be wrong by a factor of two or more.", "The magnons are from linear spin-wave theory without anisotropy, and the stiffness D of ħω = Dq² is 3220 meV Å². That is an exchange stiffness A of 2.9 pJ/m. The stiffness is for the crystal's own net moment, which is 0.19 times the sum of the model's spins. With the two so far apart, neither stiffness is given as a value. The higher magnons would be broadened by the electrons' spin flips. The model holds these small moments at a fixed size, so its magnons may be far off.", "The response is on a k-mesh of 256 points, with a smearing of 0.1 eV.", "A metal's distant couplings converge slowly. In our test on 142 metals of up to 16 atoms, by the force theorem, a k-mesh 1.5 times as fine, with the couplings faded out by 36 Å, changed the mean-field temperature by a median 1%. It changed those stiffnesses and magnon speeds that we would give as values by a median 3%, and one in ten by over 14%, and it reversed the order's stability against small turns in 9 of the metals."]}, "run_times": {"this_property": ["r²SCAN single point (19 atoms, 4×4×4 k-mesh, spin-polarised, light settings): 9 s on 4 vCPUs (AMD EPYC).", "r²SCAN single point with exchange couplings (19 atoms, 256 k-points, spin-polarised): 11 min on 16 vCPUs (Intel Xeon).", "UppASD, classical Heisenberg Monte Carlo temperature scan with the model's ground state and spin waves (6 spins and 2,991 couplings per cell, supercells of some thousands of spins): 6.7 min on 2 vCPUs (AMD EPYC).", "Together these used 3.2 vCPU-hours."]}}